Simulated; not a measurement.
{"formula": "CdCO3", "space_group": "R-3c", "property": "Bader charges", "method": {"name": "r²SCAN, with Bader's analysis of the density", "program": "our DFT code", "known_error": "In our tests on over 100 crystals, our DFT code's and VASP's mean charges of an element differed by 0.01 e in the median, and by about 0.3 e at most, in perchlorates, where our DFT code's match a calculation with all the electrons."}, "notes": ["A Bader charge is not an oxidation state: in a salt it's usually smaller, and in an alloy it also counts how the atoms share the space.", "Our own script averages the atoms' charges, and gives any maximum of the density on a bond between two like atoms of a non-metal or metalloid to those atoms.", "The remaining notes are on the crystal's structure and ground state.", "The gap in r²SCAN is typically 20 to 30% too narrow, by our tests."], "structure": {"cell": {"a": 4.944, "c": 16.296}, "sites": [["Cd", "6b", 0, 0, 0], ["C", "6a", 0, 0, 0.25], ["O", "18e", 0.2601, 0, 0.25]], "relaxed_in": "r²SCAN", "starting_structure": "a measured one from the Crystallography Open Database"}, "values": {"mean_charges_e": {"Cd": 1.45, "C": 2.37, "O": -1.27}, "mean_basin_volumes_Å3": {"Cd": 14.2, "C": 3.1, "O": 13.4}}, "ground_state": {"method": "r²SCAN", "program": "our DFT code", "energy_above_hull_meV_per_atom": 0, "magnetic_order": "none"}, "run_times": {"this_property": ["Our DFT code, r²SCAN single point with Bader charges (10 atoms, 432 k-points): 9 s on 4 vCPUs (AMD EPYC)."]}}